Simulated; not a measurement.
{"formula": "NiTa2O6", "space_group": "P4_2/mnm", "property": "the gap and the moments in a hybrid functional", "method": {"name": "a hybrid functional, starting from the crystal as relaxed in r²SCAN+U (U = 2.4 eV on Ni)", "program": "dft", "settings": {"hybrid": "PBE0"}, "run_in": "PBE0", "as_run": ["The DFT code calculated the crystal as relaxed in r²SCAN+U, with no atom moved and in its magnetic order, in PBE0, which has 25% exact exchange at every range, with the rest of exchange and correlation from PBE."], "in_general": "Bands and any moments are made self-consistent in the hybrid from the ground state's magnetic order, with atoms held and without spin–orbit coupling. The less a crystal screens, the more exact exchange it needs. In our tests against 125 nonmagnetic solids' measured gaps, HSE06 was mostly nearer where PBE0 gave under 5 eV, which averaged 0.5 too wide. PBE0 was nearer above. Beyond 6.5 eV both fell short. The DFT code gives the levels and the moments, and our own scripts find the band edges among them."}, "notes": ["The DFT code calculated the crystal as relaxed in r²SCAN+U, with no atom moved and in its magnetic order, in PBE0, which has 25% exact exchange at every range, with the rest of exchange and correlation from PBE."], "values": {"band_gap_by_PBE0_in_eV": 5.19}, "structure": {"cell": {"a": 4.73, "c": 9.114}, "sites": [["Ni", "2a", 0, 0, 0], ["Ta", "4e", 0, 0, 0.3314], ["O", "4f", 0.31, 0.31, 0], ["O", "8j", 0.2971, 0.2971, 0.3255]], "relaxed_in": "r²SCAN+U (U = 2.4 eV on Ni)", "starting_structure": "a measured one from the Crystallography Open Database"}, "notes_on_the_results": {"notes": ["Band gap (PBE0): 5.19 eV, indirect. The least direct gap is 5.27 eV. That is in the zone of the magnetic cell, which is twice as large as the crystal's primitive cell and folds its bands. r²SCAN+U's own gap is 3.37 eV, and its least direct gap is 3.47 eV.", "Moments in PBE0: Ni 1.73 (1.71 before) μB, with a net moment of 0.00 μB per formula unit."]}, "run_times": {"this_calculation": ["PBE0 single point with band energies (36 atoms, 12 k-points, bands at 6 k-points, spin-polarised): 5.4 min on 16 vCPUs (AMD EPYC)."]}}